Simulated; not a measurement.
{"formula": "SrNiIrO6", "space_group": "P312", "property": "electric field gradients and quadrupole couplings", "method": {"name": "r²SCAN+U (U = 2.4 eV on Ni)", "program": "our DFT code", "known_error": "These runs use our DFT code's usual PAW data, as the ground state did."}, "notes": ["The gradients are for atoms at rest. Vzz is the tensor's principal value of largest size. A coupling is the size of eQVzz/h, for the isotope's tabulated quadrupole moment Q (Stone, IAEA, INDC(NDS)-0833, 2021).", "Spin–orbit coupling is left out, which can move the gradients at and beside Ir. In our tests it moved some heavy elements' by next to nothing, and Bi's in Bi₂Se₃ by over half.", "The gradient at Ir depends on how its open d shell is filled, which spin–orbit coupling, left out here, can change. In our tests on four salts of Fe with nearly degenerate d orbitals, the splittings were mostly 1.6 to 3 times too large.", "The remaining notes are on the crystal's structure and ground state.", "The magnetic orders were compared without spin–orbit coupling, which is strong on Ir, and can change which is lowest.", "r²SCAN+U can choose the wrong magnetic order, or give one to a crystal that really has none."], "caution": "Some of these results are doubtful; see the notes after them.", "structure": {"cell": {"a": 5.007, "c": 5.425}, "sites": [["Sr", "1a", 0, 0, 0], ["Ni", "1d", "1/3", "2/3", 0.5], ["Ir", "1f", "2/3", "1/3", 0.5], ["O", "6l", 0.3677, -0.0084, 0.6923]], "relaxed_in": "r²SCAN+U (U = 2.4 eV on Ni)", "starting_structure": "a calculated one from the Alexandria database"}, "values": {"sites": {"Sr": {"Vzz_1e21_V_per_m2": -7.59, "asymmetry": 0.03, "isotope": "87Sr", "quadrupole_coupling_size_MHz": 56.0, "highest_NQR_line_MHz": 9.33}, "Ni": {"Vzz_1e21_V_per_m2": -0.154, "asymmetry": 0.88, "isotope": "61Ni", "quadrupole_coupling_size_MHz": 0.602, "highest_NQR_line_MHz": 0.338}, "Ir": {"Vzz_1e21_V_per_m2": 10.2, "asymmetry": 0.06, "Vzz_axis": "along c", "isotope": "191Ir", "quadrupole_coupling_size_MHz": 202, "highest_NQR_line_MHz": 101}, "O": {"Vzz_1e21_V_per_m2": -7.82, "asymmetry": 0.77, "isotope": "17O", "quadrupole_coupling_size_MHz": 4.84, "highest_NQR_line_MHz": 1.33}}}, "ground_state": {"method": "r²SCAN+U", "program": "our DFT code", "energy_above_hull_meV_per_atom": 54, "magnetic_order": "antiferromagnetic"}, "notes_on_the_results": {"notes": ["Among the atoms of Ir, Vzz lies along 2 different directions.", "By Löwdin's projections in our DFT code, Ir's d orbitals hold 6.55 electrons, and dxy + dx²−y² − (dxz + dyz)/2 − dz² is −0.02, with z along the axis of Vzz. These counts move charge from anions to cations, so they compare only between sites with like neighbours, and to about 0.03 electron. A positive imbalance makes Vzz more positive, but uneven p orbitals, which aren't counted, often outweigh it.", "The gradient at Ir is less sure than the known error says.", "The gradient at Ni is less sure than the known error says. In our repeats of gradients over 0.3 × 10²¹ V/m² that passed our other checks, our DFT code's and VASP's sizes differed by over a quarter at 17 of 48 sites of Ni, against 4% of the sites of most other elements.", "The gradients are those of the magnetic state, whose order, uneven filling of the orbitals or slight distortion can give a site a gradient or an asymmetry that the structure's symmetry forbids. Where it makes a site's atoms differ, the largest is given. Vzz runs from −7.82 to −7.56 at O. An NQR line leaves out the hyperfine field of that order, which would split it.", "Where the asymmetry is near 1, Vzz's sign and axis say little.", "The remaining notes are on the crystal's structure and ground state.", "In its magnetic order, a distortion shifts atoms by up to 0.01 Å, which is averaged out in the structure that is given.", "The crystal has moments on Ir, which has no U, and in our tests on such compounds the gap in r²SCAN+U was typically a third of HSE06's."]}, "run_times": {"this_property": ["Our DFT code, r²SCAN+U single point with electric field gradients (36 atoms, 128 k-points, spin-polarised): 3.9 min on 16 vCPUs (Intel Xeon).", "Our DFT code, r²SCAN+U single point (36 atoms, 128 k-points, spin-polarised): 3.4 min on 16 vCPUs (AMD EPYC).", "Together these used 1.9 vCPU-hours."]}}